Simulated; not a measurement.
{"formula": "C18H18N4O6", "space_group": "P1", "property": "electric field gradients and quadrupole couplings", "method": {"name": "r²SCAN+rVV10", "program": "dft", "known_error": "In our tests on 74 crystals, 83 quadrupole couplings of various elements lay typically 10% from the measured ones, and within 25% four times in five, though small ones can be far off."}, "notes": ["The gradients are for atoms at rest. Vzz is the tensor's principal value of largest size. A coupling is the size of eQVzz/h, for the isotope's tabulated quadrupole moment Q (Stone, IAEA, INDC(NDS)-0833, 2021). A site's number counts its element's sites in the structure's order.", "Our tests had no ²H, and no ¹⁴N in a molecule. Where water or a CH₃, NH₃ or NH₄ group turns, a measured coupling is an average, and can be far smaller."], "caution": "Some of these results are doubtful; see the notes after them.", "values": {"sites": {"C1": {"Vzz_1e21_V_per_m2": 3.21, "asymmetry": 0.51}, "C2": {"Vzz_1e21_V_per_m2": 3.46, "asymmetry": 0.3}, "C3": {"Vzz_1e21_V_per_m2": 2.77, "asymmetry": 0.08}, "C4": {"Vzz_1e21_V_per_m2": 2.51, "asymmetry": 0.55}, "C5": {"Vzz_1e21_V_per_m2": 3.0, "asymmetry": 0.11}, "C6": {"Vzz_1e21_V_per_m2": 2.9, "asymmetry": 0.28}, "C7": {"Vzz_1e21_V_per_m2": 3.29, "asymmetry": 0.08}, "C8": {"Vzz_1e21_V_per_m2": 3.61, "asymmetry": 0.64}, "C9": {"Vzz_1e21_V_per_m2": 2.99, "asymmetry": 0.16}, "C10": {"Vzz_1e21_V_per_m2": 3.78, "asymmetry": 0.01}, "C11": {"Vzz_1e21_V_per_m2": 2.8, "asymmetry": 0.17}, "C12": {"Vzz_1e21_V_per_m2": 2.33, "asymmetry": 0.97}, "C13": {"Vzz_1e21_V_per_m2": 4.76, "asymmetry": 0.16}, "C14": {"Vzz_1e21_V_per_m2": 2.71, "asymmetry": 0.47}, "C15": {"Vzz_1e21_V_per_m2": 2.36, "asymmetry": 0.4}, "C16": {"Vzz_1e21_V_per_m2": -2.77, "asymmetry": 0.86}, "C17": {"Vzz_1e21_V_per_m2": 2.62, "asymmetry": 0.17}, "C18": {"Vzz_1e21_V_per_m2": 2.61, "asymmetry": 0.34}, "H1": {"Vzz_1e21_V_per_m2": 2.56, "asymmetry": 0.07, "isotope": "2H", "quadrupole_coupling_size_MHz": 0.177, "highest_NQR_line_MHz": 0.136}, "H2": {"Vzz_1e21_V_per_m2": 2.85, "asymmetry": 0.06, "isotope": "2H", "quadrupole_coupling_size_MHz": 0.197, "highest_NQR_line_MHz": 0.151}, "H3": {"Vzz_1e21_V_per_m2": 2.88, "asymmetry": 0.06, "isotope": "2H", "quadrupole_coupling_size_MHz": 0.199, "highest_NQR_line_MHz": 0.153}, "H4": {"Vzz_1e21_V_per_m2": 2.86, "asymmetry": 0.03, "isotope": "2H", "quadrupole_coupling_size_MHz": 0.198, "highest_NQR_line_MHz": 0.15}, "H5": {"Vzz_1e21_V_per_m2": 2.94, "asymmetry": 0.06, "isotope": "2H", "quadrupole_coupling_size_MHz": 0.203, "highest_NQR_line_MHz": 0.155}, "H6": {"Vzz_1e21_V_per_m2": 2.88, "asymmetry": 0.04, "isotope": "2H", "quadrupole_coupling_size_MHz": 0.199, "highest_NQR_line_MHz": 0.151}, "H7": {"Vzz_1e21_V_per_m2": 3.05, "asymmetry": 0.22, "isotope": "2H", "quadrupole_coupling_size_MHz": 0.211, "highest_NQR_line_MHz": 0.17}, "H8": {"Vzz_1e21_V_per_m2": 2.64, "asymmetry": 0.11, "isotope": "2H", "quadrupole_coupling_size_MHz": 0.182, "highest_NQR_line_MHz": 0.141}, "H9": {"Vzz_1e21_V_per_m2": 2.91, "asymmetry": 0.06, "isotope": "2H", "quadrupole_coupling_size_MHz": 0.201, "highest_NQR_line_MHz": 0.154}, "H10": {"Vzz_1e21_V_per_m2": 2.66, "asymmetry": 0.1, "isotope": "2H", "quadrupole_coupling_size_MHz": 0.184, "highest_NQR_line_MHz": 0.143}, "H11": {"Vzz_1e21_V_per_m2": 2.68, "asymmetry": 0.08, "isotope": "2H", "quadrupole_coupling_size_MHz": 0.185, "highest_NQR_line_MHz": 0.142}, "H12": {"Vzz_1e21_V_per_m2": 2.76, "asymmetry": 0.23, "isotope": "2H", "quadrupole_coupling_size_MHz": 0.191, "highest_NQR_line_MHz": 0.154}, "H13": {"Vzz_1e21_V_per_m2": 2.88, "asymmetry": 0.07, "isotope": "2H", "quadrupole_coupling_size_MHz": 0.199, "highest_NQR_line_MHz": 0.153}, "H14": {"Vzz_1e21_V_per_m2": 2.7, "asymmetry": 0.08, "isotope": "2H", "quadrupole_coupling_size_MHz": 0.187, "highest_NQR_line_MHz": 0.144}, "H15": {"Vzz_1e21_V_per_m2": 2.65, "asymmetry": 0.05, "isotope": "2H", "quadrupole_coupling_size_MHz": 0.183, "highest_NQR_line_MHz": 0.14}, "H16": {"Vzz_1e21_V_per_m2": 3.27, "asymmetry": 0.18, "isotope": "2H", "quadrupole_coupling_size_MHz": 0.226, "highest_NQR_line_MHz": 0.18}, "H17": {"Vzz_1e21_V_per_m2": 2.85, "asymmetry": 0.03, "isotope": "2H", "quadrupole_coupling_size_MHz": 0.197, "highest_NQR_line_MHz": 0.149}, "H18": {"Vzz_1e21_V_per_m2": 2.87, "asymmetry": 0.06, "isotope": "2H", "quadrupole_coupling_size_MHz": 0.198, "highest_NQR_line_MHz": 0.151}, "O1": {"Vzz_1e21_V_per_m2": -12.9, "asymmetry": 0.64, "isotope": "17O", "quadrupole_coupling_size_MHz": 7.96, "highest_NQR_line_MHz": 2.23}, "O2": {"Vzz_1e21_V_per_m2": -15.2, "asymmetry": 0.21, "isotope": "17O", "quadrupole_coupling_size_MHz": 9.43, "highest_NQR_line_MHz": 2.81}, "O3": {"Vzz_1e21_V_per_m2": 16.4, "asymmetry": 0.59, "isotope": "17O", "quadrupole_coupling_size_MHz": 10.1, "highest_NQR_line_MHz": 2.87}, "O4": {"Vzz_1e21_V_per_m2": -22.0, "asymmetry": 0.7, "isotope": "17O", "quadrupole_coupling_size_MHz": 13.6, "highest_NQR_line_MHz": 3.78}, "O5": {"Vzz_1e21_V_per_m2": -22.1, "asymmetry": 0.66, "isotope": "17O", "quadrupole_coupling_size_MHz": 13.7, "highest_NQR_line_MHz": 3.82}, "O6": {"Vzz_1e21_V_per_m2": 16.1, "asymmetry": 0.98, "isotope": "17O", "quadrupole_coupling_size_MHz": 9.99, "highest_NQR_line_MHz": 2.65}, "N1": {"Vzz_1e21_V_per_m2": -11.3, "asymmetry": 0.23, "Vzz_axis": "at 43° to its shortest bond (to C)", "isotope": "14N", "quadrupole_coupling_size_MHz": 5.57, "highest_NQR_line_MHz": 4.49}, "N2": {"Vzz_1e21_V_per_m2": -9.0, "asymmetry": 0.32, "Vzz_axis": "at 78° to the line to its nearest atom, an H", "isotope": "14N", "quadrupole_coupling_size_MHz": 4.45, "highest_NQR_line_MHz": 3.69}, "N3": {"Vzz_1e21_V_per_m2": -2.28, "asymmetry": 0.14, "Vzz_axis": "at 61° to its shortest bond (to O)", "isotope": "14N", "quadrupole_coupling_size_MHz": 1.13, "highest_NQR_line_MHz": 0.886}, "N4": {"Vzz_1e21_V_per_m2": -7.87, "asymmetry": 0.77, "Vzz_axis": "at 88° to the line to its nearest atom, an H", "isotope": "14N", "quadrupole_coupling_size_MHz": 3.89, "highest_NQR_line_MHz": 3.67}}}, "structure": {"cell": {"a": 4.641, "b": 5.562, "c": 16.403, "alpha": 89.93, "beta": 91.28, "gamma": 98.35}, "sites": [["C", "1a", 0, 0, 0], ["C", "1a", 0.0161, 0.9267, 0.6021], ["C", "1a", 0.0297, 0.8234, 0.303], ["C", "1a", 0.0783, 0.7577, 0.0324], ["C", "1a", 0.1709, 0.5191, 0.4282], ["C", "1a", 0.1843, 0.962, 0.7652], ["C", "1a", 0.2054, 0.7776, 0.6332], ["C", "1a", 0.198, 0.6193, 0.9632], ["C", "1a", 0.2541, 0.9025, 0.3587], ["C", "1a", 0.2901, 0.7963, 0.7151], ["C", "1a", 0.3265, 0.7515, 0.4211], ["C", "1a", 0.3422, 0.613, 0.1459], ["C", "1a", 0.6299, 0.4917, 0.2527], ["C", "1a", 0.8743, 0.5909, 0.3098], ["C", "1a", 0.8947, 0.2829, 0.7953], ["C", "1a", 0.9099, 0.0918, 0.653], ["C", "1a", 0.9458, 0.4405, 0.373], ["C", "1a", 0.9908, 0.1153, 0.7362], ["H", "1a", 0.2026, 0.1207, 0.9867], ["H", "1a", 0.2284, 0.3973, 0.4755], ["H", "1a", 0.2484, 0.9751, 0.8291], ["H", "1a", 0.2888, 0.648, 0.5943], ["H", "1a", 0.373, 0.0839, 0.3531], ["H", "1a", 0.4374, 0.6798, 0.7401], ["H", "1a", 0.4639, 0.9336, 0.0903], ["H", "1a", 0.4291, 0.4415, 0.2861], ["H", "1a", 0.5048, 0.8142, 0.4632], ["H", "1a", 0.6796, 0.3297, 0.2212], ["H", "1a", 0.6695, 0.317, 0.7956], ["H", "1a", 0.779, 0.5201, 0.9162], ["H", "1a", 0.8266, 0.2587, 0.3789], ["H", "1a", 0.8747, 0.964, 0.9431], ["H", "1a", 0.8798, 0.6505, 0.0545], ["H", "1a", 0.9571, 0.2204, 0.0906], ["H", "1a", 0.9517, 0.9188, 0.5382], ["H", "1a", 0.9779, 0.9421, 0.254], ["O", "1a", 0.1911, 0.4127, 0.1483], ["O", "1a", 0.4597, 0.6119, 0.9579], ["O", "1a", 0.5814, 0.6724, 0.1933], ["O", "1a", 0.611, 0.388, 0.6593], ["O", "1a", 0.6656, 0.228, 0.5418], ["O", "1a", 0.8281, 0.1116, 0.0541], ["N", "1a", 0.0874, 0.3758, 0.8481], ["N", "1a", 0.2905, 0.8003, 0.0981], ["N", "1a", 0.7162, 0.2458, 0.6154], ["N", "1a", 0.9967, 0.512, 0.9081]], "relaxed_in": "r²SCAN+rVV10", "starting_structure": "a measured one from the Crystallography Open Database"}, "ground_state": {"method": "r²SCAN+rVV10", "program": "dft", "energy_above_hull_meV_per_atom": 301, "magnetic_order": "none"}, "notes_on_the_results": {"notes": ["By Löwdin's projections, N1's p orbital along the axis of Vzz holds 1.58 electrons, and the two across it 1.08 each on average; N2's p orbital along the axis of Vzz holds 1.65 electrons, and the two across it 1.22 each on average; N4's p orbital along the axis of Vzz holds 1.57 electrons, and the two across it 1.19 each on average. These counts move charge from anions to cations, so they compare only between sites with like neighbours, and to about 0.03 electron. In our tests such counts followed large changes of a gradient, but not always those of about 10%.", "Where the asymmetry is near 1, Vzz's sign and axis say little.", "The remaining notes are on the crystal's structure and ground state.", "In our tests on crystals of molecules, so narrow a gap in r²SCAN+rVV10 was typically 25 to 40% narrower than HSE06's, which may itself be too narrow."]}, "run_times": {"this_property": ["r²SCAN+rVV10 single point with electric field gradients (46 atoms, 96 k-points): 29 s on 16 vCPUs (AMD EPYC).", "r²SCAN+rVV10 single point (46 atoms, 96 k-points): 44 s on 16 vCPUs (AMD EPYC).", "Together these used 19 vCPU-minutes."]}}